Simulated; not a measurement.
{"formula": "TlSmSe2", "space_group": "R-3m", "property": "Seebeck coefficient against doping and temperature", "of": {"carriers": "electrons"}, "method": {"name": "Boltzmann equation at a constant relaxation time, on r²SCAN's bands with spin–orbit coupling and without rVV10", "program": "VASP 6.6.1 and BoltzTraP2 26.3.1", "known_error": "In our only tests with gaps over 1 eV in r²SCAN, on three oxides and TiCoSb, whose gaps reach 2.2 eV, it fell short of all 14 measured coefficients, typically by a third."}, "notes": ["The bands are VASP's, with its own PAW files, since our DFT code can't give spin–orbit coupling with the PAW files that we made to hold 4f in the core. So their gap without the coupling can differ from the ground state's.", "BoltzTraP2 interpolated the bands from 421 k-points that symmetry leaves distinct, and misses further points near the edges by about 1 meV.", "Each mass is that of one parabolic band with as many electrons and the same conductivity or Seebeck coefficient.", "While one sign of carrier conducts, the coefficient depends on how the relaxation time changes with energy, and not on its length. The second set of values has scattering in proportion to the density of states, which in doped crystals missed measurements by more, nearly always falling short, and sometimes had the wrong sign.", "The highest power factor is sought among the dopings of 10¹⁷ to 10²¹ per cm³ that give the coefficient the carriers' own sign, and leave the Fermi level within 0.5 eV of the gap.", "Doping only moves the Fermi level in the static crystal's bands, which is crude at 10²¹ per cm³. Phonon drag and polarons are left out, and whether the crystal can be so doped or so heated isn't calculated.", "The remaining notes are on the crystal's structure and ground state.", "Sm is calculated as trivalent, with its 4f electrons held in the core, so their moment and levels are left out. Its PAW file is pslibrary's, regenerated with an added f projector that was set by agreement with VASP.", "Sm's empty 4f level may really lie below the conduction band, and narrow the gap.", "The gap in r²SCAN+rVV10 is typically 20 to 30% too narrow, by our tests.", "The ground state's values with spin–orbit coupling are our DFT code's without it, plus the changes that VASP finds in r²SCAN, since our DFT code can't add it with our PAW files that hold 4f electrons in the core."], "caution": "Some of these results are doubtful; see the notes after them.", "values": {"net_doping_per_cm3": [1e+18, 1e+19, 1e+20, 1e+21], "seebeck_coefficient_microvolt_per_K": {"300 K": [-630, -432, -239, -74], "600 K": [-708, -509, -312, -124], "900 K": [-749, -553, -355, -164]}, "seebeck_coefficient_with_scattering_by_density_of_states_microvolt_per_K": {"300 K": [-575, -378, -193, -64], "600 K": [-672, -474, -280, -102], "900 K": [-674, -517, -320, -130]}, "seebeck_coefficient_by_axis_microvolt_per_K": {"a": {"300 K": [-631, -434, -241, -75], "600 K": [-709, -510, -313, -124], "900 K": [-749, -551, -353, -161]}, "c": {"300 K": [-582, -384, -188, -26], "600 K": [-666, -468, -273, -136], "900 K": [-763, -602, -410, -279]}}, "conductivity_over_relaxation_time_1e18_per_ohm_m_s": {"300 K": [0.037, 0.37, 3.7, 34], "600 K": [0.034, 0.34, 3.4, 32], "900 K": [0.032, 0.32, 3.1, 29]}, "conductivity_over_relaxation_time_by_axis_1e18_per_ohm_m_s": {"a": {"300 K": [0.054, 0.54, 5.3, 50], "600 K": [0.05, 0.5, 5.0, 47], "900 K": [0.046, 0.46, 4.6, 43]}, "c": {"300 K": [0.0042, 0.042, 0.38, 1.6], "600 K": [0.0026, 0.026, 0.24, 1.6], "900 K": [0.0024, 0.023, 0.23, 2.2]}}, "undoped_seebeck_coefficient_microvolt_per_K": {"900 K": 306}, "undoped_seebeck_coefficient_with_scattering_by_density_of_states_microvolt_per_K": {"900 K": 737}, "undoped_seebeck_coefficient_by_axis_microvolt_per_K": {"a": {"900 K": 23}, "c": {"900 K": 788}}, "undoped_conductivity_over_relaxation_time_1e18_per_ohm_m_s": {"900 K": 0.0022}, "undoped_conductivity_over_relaxation_time_by_axis_1e18_per_ohm_m_s": {"a": {"900 K": 0.0021}, "c": {"900 K": 0.0024}}, "undoped_carriers_of_each_sign_per_cm3": {"900 K": 1.9e+16}, "fermi_level_above_the_conduction_band_bottom_eV": {"300 K": [-0.12, -0.06, 0.0, 0.12], "600 K": [-0.3, -0.18, -0.06, 0.1], "900 K": [-0.5, -0.32, -0.14, 0.07]}, "conductivity_mass_in_electron_masses": {"300 K": [0.75, 0.76, 0.76, 0.83], "600 K": [0.82, 0.82, 0.82, 0.89], "900 K": [0.89, 0.89, 0.9, 0.96]}, "seebeck_mass_in_electron_masses": {"300 K": [2.9, 2.9, 2.9, 2.5], "600 K": [2.6, 2.6, 2.6, 2.4], "900 K": [2.4, 2.4, 2.4, 2.3]}, "highest_power_factor_over_relaxation_time_1e10_W_per_m_K2_s": {"300 K": 26, "600 K": 53, "900 K": 79}, "doping_at_that_power_factor_per_cm3": {"300 K": 3e+20, "600 K": 6e+20, "900 K": 1e+21}, "seebeck_coefficient_at_that_power_factor_microvolt_per_K": {"300 K": -149, "600 K": -169, "900 K": -167}, "gap_of_these_bands_eV": 1.36}, "structure": {"cell": {"a": 4.217, "c": 23.036}, "sites": [["Tl", "3a", 0, 0, 0], ["Sm", "3b", 0, 0, 0.5], ["Se", "6c", 0, 0, 0.2369]], "relaxed_in": "r²SCAN+rVV10", "starting_structure": "a calculated one from the Materials Project"}, "ground_state": {"method": "r²SCAN+rVV10", "program": "our DFT code", "energy_above_hull_meV_per_atom": 0, "magnetic_order_without_4f_moments": "none"}, "notes_on_the_results": {"notes": ["The bands have a gap of 1.36 eV, against a gap of 1.40 eV without spin–orbit coupling. The 4f electrons of Sm are held in the core. That leaves out their moments, which would scatter the carriers, and their levels, which may lie in the gap and trap them.", "Within 0.3 eV of their bottom, the conduction bands have minima at the zone-boundary point k = (0, 0.5, 1) (3 valleys). Here k is in the reciprocal axes of the conventional cell. Valleys with a barrier of under 15 meV between them count as one.", "At 900 K and light doping, the undoped crystal's own electrons and holes shrink the second set's values, which then hang on the gap.", "The undoped values hang on the gap, and the coefficient above all on the assumption that electrons and holes have the same relaxation time. At 900 K they hold only for a perfect crystal, since a real one's defects can outnumber so few carriers. At 300 and 600 K the gap is too wide for the sums to give them.", "The values without an axis are for grains of all orientations side by side. It can conduct under 5% as well along c as it does at best, so the coefficient there is of little use, and a few carriers of the other sign can set it."]}, "run_times": {"this_property": ["VASP, r²SCAN single point, 2 runs (4 atoms): 19 s (49 k-points, light settings) and 38 s (196 k-points) on 4 vCPUs (AMD EPYC).", "VASP, r²SCAN single point with band energies (4 atoms, 100 k-points, bands at 95 k-points): 1.8 min on 4 vCPUs (AMD EPYC).", "VASP, r²SCAN+SOC single point with band energies, 3 runs (4 atoms, 100 k-points): from 3.4 min (bands at 48 k-points) to 11 min (bands at 255 k-points) on 16 vCPUs (Intel Xeon), summing to 22 min.", "BoltzTraP2, band interpolation and Boltzmann transport (4 atoms, 5 bands, 421 irreducible k-points): 7 s on 4 vCPUs (AMD EPYC).", "BoltzTraP2, band interpolation and search for valleys (4 atoms, 5 bands, 421 irreducible k-points): 8 s on 4 vCPUs (AMD EPYC).", "Together these used 6.0 vCPU-hours."]}}